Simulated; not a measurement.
{"formula": "Ca2NpIr3", "space_group": "R-3m", "property": "orbital make-up of the electronic states", "method": {"name": "r²SCAN, with Löwdin's projections of the states", "program": "our DFT code", "known_error": "In our tests on 61 crystals, our DFT code and VASP agreed within 0.05 eV on a centre and 1 point on a share nine times in ten, but another choice of orbitals often changes a share by 10 to 60% of itself, and typically moves a centre by 0.1 eV, or by 0.3 for an early metal's d and 0.7 for a metal's p."}, "notes": ["Our DFT code projects the states on free atoms' orbitals, made orthogonal by Löwdin's method, and our own script averages over energy, so counts and shares are approximate.", "A shell's centre is the mean energy of the middle 80% of its filled states, over all its element's atoms, and its marks are the means around their 10% and 90% points. Its count includes its share of the bonds, so a formally empty shell has one too.", "Energies are from the Fermi level, and states are counted down to −12 eV, or −17 for Np 6d. A shell may have gaps between its marks, so its centre is a mean and needn't be a level. Weight in a distant band can pull a mark far out, and the centre too.", "In reality the 5f states of Np are much changed by spin–orbit coupling and by correlation, which are left out, so their figures are only a rough guide.", "Densities of states are of both spins, and are converged to about 5%, except beside narrow peaks and in dips. Those at the Fermi level are averaged over about 0.1 eV, so beside a steep edge they take in its tail.", "The rest of the states lies in shells that aren't named, such as most elements' outer s, or in no orbital, as between the atoms. Most metals' empty p shells aren't projected on, so their neighbours' counts and shares take in part of that weight.", "The empty d shell of Ca is projected on for the shares, and not for the counts.", "The d shells of Ca and Np are wide enough to take in part of the neighbours' states, so their weight in the filled states and at the Fermi level can be too high.", "These states are calculated without spin–orbit coupling, which would split Ir 5d.", "The remaining notes are on the crystal's structure and ground state.", "A partly filled 5f shell has several states in r²SCAN, and a calculation can end in one that is up to 0.1 eV per atom above the lowest, with another gap and another ranking of the magnetic orders. In our tests, r²SCAN's volumes for metals with moments on uranium, plutonium or americium ran from 6% too small to 15% too large.", "The ground state's moments on neptunium are the spins alone, without the orbital moments that spin–orbit coupling brings. The real moments on neptunium, and their order, may be quite different, and in many such metals they vanish.", "DFT can miss strong correlation in the 5f bands of neptunium, so the real states at the Fermi level may be quite different.", "r²SCAN can give a metal moments that are too large, or that the real one lacks, and can choose the wrong order."], "values": {"filled_shells": {"Np 6d": {"electrons_per_atom": 3.4, "centre_eV": -3.03, "lower_mark_eV": -5.0, "upper_mark_eV": -0.4}, "Np 5f": {"electrons_per_atom": 4.2, "centre_eV": -1.41, "lower_mark_eV": -3.2, "upper_mark_eV": -0.3}, "Ir 5d": {"electrons_per_atom": 8.0, "centre_eV": -2.67, "lower_mark_eV": -4.3, "upper_mark_eV": -0.9}}, "states_at_the_fermi_level_per_eV_per_atom": 0.73, "mean_states_per_eV_per_atom_in_ranges_from_the_fermi_level": {"−1.5 to 0 eV": 0.99, "−0.3 to 0 eV": 0.92, "0 to 0.3 eV": 0.49, "0 to 1.5 eV": 0.81}, "shares_at_the_fermi_level_percent": {"Np 5f": 31, "Ir 5d": 29, "Np 6d": 15, "Ca 3d": 11, "the rest": 14}, "states_at_the_fermi_level_per_eV_per_atom_of_its_element": {"Ca 3d": 0.24, "Np 6d": 0.65, "Np 5f": 1.38, "Ir 5d": 0.42}}, "structure": {"cell": {"a": 5.761, "c": 12.374}, "sites": [["Ca", "6c", 0, 0, 0.3782], ["Np", "3a", 0, 0, 0], ["Ir", "9d", 0.5, 0, 0.5]], "relaxed_in": "r²SCAN", "starting_structure": "a guess, made by putting other elements into another crystal's structure, and relaxing or resizing it with learned potentials"}, "ground_state": {"method": "r²SCAN", "program": "our DFT code", "energy_above_hull_meV_per_atom": 0, "magnetic_order": "ferromagnetic"}, "notes_on_the_results": {"notes": ["Within 1.5 eV of the Fermi level the density of states, per eV and atom and averaged over about 0.1 eV, is highest (1.36) at +1.35 eV. Within 1.5 eV of the Fermi level it is lowest (0.33) at +0.45 eV."]}, "run_times": {"this_property": ["Our DFT code, r²SCAN single point with density of states, 2 runs (6 atoms, 8×8×8 k-mesh, 14×14×14 k-mesh for the density of states, spin-polarised): 36 s each on 16 vCPUs (Intel Xeon).", "Of these, the runs added for the analysis of the shells (methods run: r²SCAN) used 9.6 vCPU-minutes.", "Of these, the runs added for the analysis of the Fermi level (methods run: r²SCAN) used 9.6 vCPU-minutes.", "A calculation may also rest on runs that weren't added for it."]}}